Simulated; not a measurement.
{"formula": "Ga2I3", "space_group": "P2_1/c", "property": "spin–orbit splittings at the band edges", "method": {"name": "r²SCAN with spin–orbit coupling", "program": "dft", "known_error": "In our tests on 11 semiconductors with no atom heavier than tellurium, r²SCAN's split-off energies were typically 5% under the measured ones (in Carrier and Wei, arXiv:cond-mat/0403409), while its gaps are usually too narrow, and its spin splittings have had only one test against measurement (Sakano et al., arXiv:1205.3005)."}, "notes": ["The bands, and so the gap, were made self-consistent with spin–orbit coupling, with no atom moved.", "The crystal has an inversion, which with time reversal keeps every level twofold, so no band's spins are split.", "Coordinates of k are in the reciprocal axes of the conventional cell.", "The remaining notes are on the crystal's structure and ground state.", "The gap of a halide in r²SCAN+rVV10 is typically 25 to 35% too narrow, by our tests."], "structure": {"cell": {"a": 7.605, "b": 8.495, "c": 13.577, "beta": 123.12}, "sites": [["Ga", "4e", 0.1254, 0.0987, 0.0593], ["Ga", "4e", 0.2511, 0.6277, 0.2939], ["I", "4e", 0.0604, 0.6629, 0.9146], ["I", "4e", 0.3134, 0.2026, 0.9575], ["I", "4e", 0.4145, 0.5132, 0.7639]], "relaxed_in": "r²SCAN+rVV10", "starting_structure": "a measured one from the Crystallography Open Database"}, "values": {"r²SCAN_gap_without_the_coupling_eV": 2.54, "r²SCAN_gap_with_the_coupling_eV": 2.47, "valence_top_at": "near k = (0, 0.25, 0)", "conduction_bottom_at": "zone-boundary point k = (0, 0.5, 0.5)", "valence_spin_splitting_meV": 0, "valence_spin_splitting_coefficient_α_eV_Å": 0, "conduction_spin_splitting_meV": 0, "conduction_spin_splitting_coefficient_α_eV_Å": 0}, "ground_state": {"method": "r²SCAN+rVV10", "program": "dft", "energy_above_hull_meV_per_atom": 9, "magnetic_order": "none"}, "notes_on_the_results": {"notes": ["Without the coupling, neither edge is a threefold level that lies clear of the other bands, so no split-off energy is given."]}, "run_times": {"this_property": ["r²SCAN single point (20 atoms, 18 k-points): 26 s on 4 vCPUs (AMD EPYC).", "r²SCAN single point (20 atoms, 60 k-points): 15 s on 16 vCPUs (AMD EPYC).", "r²SCAN single point with band energies, 5 runs (20 atoms, 18 k-points): from 13 s (bands at 17 k-points) to 25 s (bands at 56 k-points) on 16 vCPUs (AMD EPYC), summing to 91 s.", "r²SCAN+SOC single point with band energies (20 atoms, 18 k-points, with a search for the band edges over many further k-points): 37 s on 16 vCPUs (AMD EPYC).", "Together these used 40 vCPU-minutes."]}}